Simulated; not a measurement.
{"material": "NiGa on β-Ga₂O₃(100)", "family": "contacts to zinc oxide and gallium oxide", "design": {"semiconductor": "beta-Ga2O3", "face": "(100)", "contact": "NiGa"}, "name": "NiGa on β-Ga₂O₃(100)", "semiconductor": "beta-Ga2O3", "semiconductor_face": "(100)", "contact": "NiGa", "contact_structure": "CsCl type", "contact_space_group": "Pm-3m", "spin": "none, so any magnetic order is left out", "terminating_element": null, "segregated_element": null, "method": "Periodic cells of alternating semiconductor and contact, each with two interfaces and its own orientation of the contact, which takes the strain. The learned potential PET-MAD chose each cell's endings and arrangement. The DFT code then relaxed all but the semiconductor's middle in r²SCAN (PAW, 480 eV). A barrier joins r²SCAN's Fermi level to the bulk's HSE06 band edges through the electrostatic potential in that middle. It and the interface energy are means of the cell's two interfaces. The interface energy is against the bulk semiconductor and the strained contact, whose strain energy is the learned potential's, at the chemical potentials given, which are in the middle of any range that is left free, and against the pure element for any added atoms. That with no reservoir has each cell at the potentials that favour it least, of those that the two crystals allow. A relaxation has settled once its forces are under 0.12 eV/Å and the next step promises under 0.03 eV, or once they are under 0.35 eV/Å and two steps have gained under 0.03 eV.", "check_against_measurements": {"summary": "This method failed its comparison with measurements on such contacts. Against published electron barriers of 28 contacts on ZnO and β-Ga₂O₃, it was 0.57 eV off (root mean square), and 0.28 eV too low on average. The difference between two contacts was 0.75 eV off, which is worse than the 0.25 eV of predicting none, as it makes barriers vary with the metal far more than measured ones do. Compounds and interface energies are unchecked. That comparison came before the search was made to favour stoichiometric faces, and a rerun of most of its cases was still worse than predicting none. The calculated gaps of ZnO and β-Ga₂O₃ are only 2.50 and 4.19 eV, against a measured 3.35 (as quoted in Allen's thesis, University of Canterbury, 2008) and 4.88 (as quoted by Mock et al., Physical Review B 96, 245205, 2017), so hole barriers are probably too low. So these values are this method's, and aren't known to be a real contact's.", "properties": {}}, "notes": ["with one cell, the barrier is that of the arrangement found, and another search could give a different one", "every interface is clean and at 0 K; the search lets the outer 3 to 4 Å of each crystal mix, which for a reactive metal can take up most or all of the contact, as that may be only 11 Å thick", "the search is short and can miss the lowest arrangement, and the barriers have no image lowering or band bending", "the k-mesh is shifted to leave out the zone's centre, so states at a band's very edge aren't sampled; a negative barrier means that the Fermi level lies in the band, and its size is rough", "in choosing the cells, any more or less O than a stoichiometric face has was priced at whichever end of the semiconductor's range of chemical potentials favours it least"], "caution": "Some of these results are doubtful; see the notes after them.", "electron_barrier_eV": 1.11, "hole_barrier_eV": 3.08, "hse06_band_gap_eV": 4.19, "interface_energy_J_per_m2": 1.04, "interface_energy_with_no_reservoir_J_per_m2": 1.18, "values_are": "means over the cells", "cells_without_a_result": 0, "barrier_standard_error_eV": 0.69, "barrier_standard_error_is": "from the difference between a cell's two interfaces", "chemical_potentials_against_the_elements_eV": {"Ga": -0.36, "O": -3.24, "Ni": -0.36}, "cells": [{"contact_face": "(100)", "contact_strains_percent": [5.6, 0.9], "area_angstrom2": 35.3, "formula": "Ga51Ni20O44", "electron_barrier_eV": 1.11, "hole_barrier_eV": 3.08, "interface_energy_J_per_m2": 1.04, "rough_electron_barriers_at_the_semiconductors_upper_and_lower_faces_from_the_field_in_its_middle_eV": [1.8, 0.42], "k_mesh": [6, 4, 1], "largest_force_eV_per_angstrom": 0.088, "relaxation_settled": true, "thickest_mixed_layer_angstrom": 0.0, "contact_atoms": 43, "contact_atoms_over_3.6_angstrom_from_the_semiconductors": 32, "structure_from_the_learned_potential": {"lattice_angstrom": [[0.0, 5.808, 0.0], [-6.077, 0.0, 0.0], [3.033, -0.061, 37.347]], "species": ["Ga", "Ga", "Ga", "Ga", "Ni", "Ni", "Ni", "Ni", "Ga", "Ga", "Ga", "Ga", "O", "O", "O", "O", "Ga", "Ga", "Ga", "Ga", "O", "O", "O", "O", "O", "O", "O", "O", "Ga", "Ga", "Ga", "Ga", "O", "O", "O", "O", "Ga", "Ga", "Ga", "Ga", "O", "O", "O", "O", "O", "O", "O", "O", "Ga", "Ga", "Ga", "Ga", "O", "O", "O", "O", "Ga", "Ga", "Ga", "Ga", "O", "O", "O", "O", "O", "O", "O", "O", "Ga", "Ga", "Ga", "Ga", "O", "O", "O", "O", "Ga", "Ga", "Ga", "O", "O", "O", "O", "Ga", "Ga", "Ga", "Ga", "Ni", "Ni", "Ni", "Ni", "Ga", "Ga", "Ga", "Ga", "Ni", "Ni", "Ni", "Ni", "Ga", "Ga", "Ga", "Ga", "Ni", "Ni", "Ni", "Ni", "Ga", "Ga", "Ga", "Ga", "Ni", "Ni", "Ni", "Ni"], "cartesian_positions_angstrom": [[-6.072, 2.951, -13.44], [-3.034, 2.951, -13.44], [-6.073, 0.046, -13.285], [-3.035, 0.046, -13.285], [-1.516, 1.527, -12.039], [-4.555, 1.527, -12.038], [-4.556, 4.374, -12.031], [-1.518, 4.374, -12.031], [-3.037, 2.948, -10.737], [-6.075, 2.948, -10.737], [-4.559, 0.048, -10.137], [-1.52, 0.048, -10.137], [-6.077, 0.066, -9.018], [-3.039, 0.066, -9.018], [-3.037, 2.926, -8.854], [0.001, 2.926, -8.854], [-1.518, 2.948, -7.792], [-4.557, 2.948, -7.792], [-3.038, 5.767, -7.069], [0.0, 5.767, -7.069], [-1.518, 4.561, -6.969], [-4.557, 4.561, -6.969], [-4.557, 1.35, -6.886], [-1.518, 1.35, -6.886], [-3.038, 0.157, -5.068], [0.001, 0.157, -5.068], [-3.038, 2.77, -4.931], [0.0, 2.77, -4.931], [-1.519, 1.561, -4.864], [-4.557, 1.561, -4.864], [-3.038, 4.38, -4.054], [0.0, 4.38, -4.054], [-1.519, 4.423, -3.02], [-4.557, 4.423, -3.02], [-1.519, 1.426, -2.931], [-4.557, 1.426, -2.931], [0.0, 1.469, -1.897], [-3.038, 1.469, -1.897], [-1.519, 4.288, -1.087], [-4.557, 4.288, -1.087], [0.0, 3.079, -1.02], [-3.038, 3.079, -1.02], [0.0, 5.69, -0.913], [-3.038, 5.69, -0.913], [-1.519, 4.504, 0.913], [-4.557, 4.504, 0.913], [-1.519, 1.308, 1.02], [-4.557, 1.308, 1.02], [0.0, 0.099, 1.087], [-3.038, 0.099, 1.087], [-1.519, 2.918, 1.897], [-4.557, 2.918, 1.897], [0.0, 2.961, 2.931], [-3.038, 2.961, 2.931], [0.0, 5.772, 3.02], [-3.038, 5.772, 3.02], [-4.557, 0.006, 4.054], [-1.519, 0.006, 4.054], [0.0, 2.826, 4.864], [-3.038, 2.826, 4.864], [-4.557, 1.616, 4.931], [-1.519, 1.616, 4.931], [-4.558, 4.228, 5.035], [-1.519, 4.229, 5.046], [-3.048, 3.05, 6.874], [-6.066, 3.049, 6.875], [-6.075, 5.627, 6.985], [-3.041, 5.626, 6.985], [-4.559, 4.436, 7.028], [-1.52, 4.432, 7.052], [-2.974, 1.446, 7.839], [-0.061, 1.446, 7.841], [-4.556, 1.461, 8.849], [-1.518, 1.516, 8.869], [-4.558, 4.311, 9.011], [-1.52, 4.355, 9.082], [-3.053, 4.33, 10.055], [-6.062, 4.333, 10.056], [-4.555, 1.435, 10.676], [-5.89, 0.042, 11.158], [-3.224, 0.038, 11.158], [-3.221, 2.824, 11.167], [-5.889, 2.828, 11.168], [-0.019, 5.784, 13.003], [-3.021, 5.784, 13.003], [-0.019, 2.897, 13.01], [-3.021, 2.895, 13.01], [-1.522, 4.34, 14.301], [-4.56, 1.432, 14.332], [-1.521, 1.433, 14.338], [-4.559, 4.34, 14.377], [0.003, 5.793, 15.762], [-3.042, 5.793, 15.762], [-3.042, 2.885, 15.763], [0.003, 2.885, 15.763], [-4.56, 1.436, 17.146], [-1.521, 1.436, 17.128], [-4.56, 4.341, 17.145], [-1.521, 4.34, 17.122], [-0.004, 2.89, 18.498], [-3.035, 2.89, 18.497], [-0.005, 5.793, 18.5], [-3.035, 5.792, 18.5], [-4.56, 1.436, 19.867], [-1.522, 1.437, 19.866], [-4.56, 4.343, 19.864], [-1.522, 4.342, 19.868], [-0.001, 2.89, 21.222], [-3.039, 2.89, 21.222], [-0.001, 5.794, 21.236], [-3.039, 5.794, 21.236], [-4.56, 1.413, 22.584], [-1.522, 1.413, 22.585], [-4.56, 4.367, 22.586], [-1.522, 4.367, 22.588]]}, "structure_relaxed_in_r2scan": {"lattice_angstrom": [[0.0, 5.808, 0.0], [-6.077, 0.0, 0.0], [3.036, -0.059, 37.174]], "species": ["Ga", "Ga", "Ga", "Ga", "Ni", "Ni", "Ni", "Ni", "Ga", "Ga", "Ga", "Ga", "O", "O", "O", "O", "Ga", "Ga", "Ga", "Ga", "O", "O", "O", "O", "O", "O", "O", "O", "Ga", "Ga", "Ga", "Ga", "O", "O", "O", "O", "Ga", "Ga", "Ga", "Ga", "O", "O", "O", "O", "O", "O", "O", "O", "Ga", "Ga", "Ga", "Ga", "O", "O", "O", "O", "Ga", "Ga", "Ga", "Ga", "O", "O", "O", "O", "O", "O", "O", "O", "Ga", "Ga", "Ga", "Ga", "O", "O", "O", "O", "Ga", "Ga", "Ga", "O", "O", "O", "O", "Ga", "Ga", "Ga", "Ga", "Ni", "Ni", "Ni", "Ni", "Ga", "Ga", "Ga", "Ga", "Ni", "Ni", "Ni", "Ni", "Ga", "Ga", "Ga", "Ga", "Ni", "Ni", "Ni", "Ni", "Ga", "Ga", "Ga", "Ga", "Ni", "Ni", "Ni", "Ni"], "cartesian_positions_angstrom": [[-6.076, 2.948, -13.416], [-3.036, 2.948, -13.416], [-6.078, 0.043, -13.272], [-3.035, 0.043, -13.272], [-1.518, 1.538, -12.028], [-4.556, 1.537, -12.028], [-4.556, 4.359, -12.025], [-1.518, 4.356, -12.021], [-3.04, 2.946, -10.732], [-6.074, 2.946, -10.732], [-4.557, 0.047, -10.139], [-1.519, 0.046, -10.138], [-6.076, 0.063, -9.003], [-3.038, 0.063, -9.003], [-3.038, 2.922, -8.846], [0.001, 2.922, -8.845], [-1.518, 2.948, -7.794], [-4.557, 2.948, -7.793], [-3.038, 5.764, -7.064], [0.0, 5.764, -7.064], [-1.519, 4.559, -6.959], [-4.557, 4.559, -6.958], [-4.557, 1.349, -6.874], [-1.519, 1.349, -6.875], [-3.038, 0.162, -5.053], [0.0, 0.162, -5.053], [-3.038, 2.77, -4.931], [0.0, 2.77, -4.931], [-1.519, 1.561, -4.864], [-4.557, 1.561, -4.864], [-3.038, 4.38, -4.054], [0.0, 4.38, -4.054], [-1.519, 4.423, -3.02], [-4.557, 4.423, -3.02], [-1.519, 1.426, -2.931], [-4.557, 1.426, -2.931], [0.0, 1.469, -1.897], [-3.038, 1.469, -1.897], [-1.519, 4.288, -1.087], [-4.557, 4.288, -1.087], [0.0, 3.079, -1.02], [-3.038, 3.079, -1.02], [0.0, 5.69, -0.913], [-3.038, 5.69, -0.913], [-1.519, 4.504, 0.913], [-4.557, 4.504, 0.913], [-1.519, 1.308, 1.02], [-4.557, 1.308, 1.02], [0.0, 0.099, 1.087], [-3.038, 0.099, 1.087], [-1.519, 2.918, 1.897], [-4.557, 2.918, 1.897], [0.0, 2.961, 2.931], [-3.038, 2.961, 2.931], [0.0, 5.772, 3.02], [-3.038, 5.772, 3.02], [-4.557, 0.006, 4.054], [-1.519, 0.006, 4.054], [0.0, 2.826, 4.864], [-3.038, 2.826, 4.864], [-4.557, 1.616, 4.931], [-1.519, 1.616, 4.931], [-4.558, 4.223, 5.025], [-1.519, 4.223, 5.033], [-3.046, 3.046, 6.874], [-6.07, 3.046, 6.874], [-6.072, 5.624, 6.986], [-3.043, 5.624, 6.986], [-4.558, 4.428, 7.044], [-1.519, 4.43, 7.065], [-2.979, 1.441, 7.855], [-0.06, 1.441, 7.855], [-4.558, 1.462, 8.861], [-1.519, 1.501, 8.878], [-4.558, 4.317, 9.021], [-1.52, 4.347, 9.089], [-3.054, 4.336, 10.074], [-6.062, 4.336, 10.074], [-4.558, 1.439, 10.695], [-5.889, 0.044, 11.174], [-3.227, 0.044, 11.174], [-3.225, 2.828, 11.182], [-5.891, 2.828, 11.182], [-0.023, 5.786, 13.02], [-3.017, 5.786, 13.02], [-0.023, 2.895, 13.026], [-3.016, 2.895, 13.026], [-1.52, 4.343, 14.267], [-4.558, 1.435, 14.312], [-1.52, 1.436, 14.39], [-4.558, 4.341, 14.434], [0.001, 5.793, 15.735], [-3.042, 5.792, 15.735], [-3.042, 2.888, 15.737], [0.001, 2.888, 15.737], [-4.558, 1.434, 17.076], [-1.521, 1.435, 17.062], [-4.559, 4.342, 17.094], [-1.52, 4.341, 17.054], [-0.01, 2.89, 18.436], [-3.031, 2.89, 18.436], [-0.01, 5.791, 18.438], [-3.031, 5.791, 18.438], [-4.559, 1.433, 19.781], [-1.52, 1.433, 19.778], [-4.559, 4.344, 19.771], [-1.52, 4.344, 19.803], [-0.002, 2.888, 21.123], [-3.039, 2.888, 21.123], [-0.001, 5.793, 21.147], [-3.04, 5.793, 21.147], [-4.559, 1.414, 22.478], [-1.52, 1.412, 22.489], [-4.559, 4.363, 22.481], [-1.521, 4.365, 22.49]]}}], "notes_on_the_results": {"notes": ["the search could add or remove atoms at the chemical potentials given, as if from a reservoir, and the interface energy includes what that gained; had the two crystals been their only source, with pure elements left over, the same cells would give 1.18 J/m², or less if those elements reacted in turn", "the valence edge is the highest level on the k-mesh, without spin–orbit coupling, so the gap and the hole barrier may be a little over this method's converged values"]}, "run_times": ["structure search with the learned potential PET-MAD, 4 runs (115 to 244 atoms): 384 to 758 s each on 16 vCPUs (AMD EPYC, Intel Xeon).", "r²SCAN relaxation (115 atoms): 75 s on 16 vCPUs (AMD EPYC).", "r²SCAN single point (115 atoms): 593 s on 16 vCPUs (AMD EPYC)."]}